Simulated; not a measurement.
{"formula": "Ag2WS4", "space_group": "P-42m", "property": "lattice thermal conductivity", "of": {"temperature_K": 600}, "method": {"name": "the phonons' Boltzmann equation with three-phonon, four-phonon and isotope scattering, and wave-like tunnelling between branches, on forces from r²SCAN+rVV10", "program": "The DFT code, phono3py 4.13 and FourPhonon 1.3, with our own scripts for the force constants", "known_error": "In our tests near 300 K, some in PBEsol, crystals that were too anharmonic for this method or had imaginary modes came out at 0.3 to 4 times the measured value."}, "notes": ["The crystal is taken as perfectly ordered, and any mixing of its elements on one kind of site, as in a solid solution, would usually lower the conductivity, and greatly if their masses differ widely.", "Wavevectors q are in the reciprocal axes of the conventional cell.", "The values leave out spin–orbit coupling.", "The remaining notes are on the crystal's structure and ground state.", "r²SCAN+rVV10 puts Cu's and Ag's filled d levels too high, so such a compound's gap is typically 0.6 to 1.1 eV too narrow, and can close."], "caution": "Some of these results are doubtful; see the notes after them.", "structure": {"cell": {"a": 5.859, "c": 5.283}, "sites": [["Ag", "2e", 0.5, 0, 0], ["W", "1a", 0, 0, 0], ["S", "4n", 0.2129, 0.2129, 0.2614]], "relaxed_in": "r²SCAN+rVV10", "starting_structure": "a guess, made by putting other elements into another crystal's structure, and relaxing or resizing it with learned potentials"}, "values": {"conductivity_W_per_m_K": null}, "ground_state": {"method": "r²SCAN+rVV10", "program": "dft", "energy_above_hull_meV_per_atom": 128, "magnetic_order": "none"}, "notes_on_the_results": {"notes": ["The conductivity isn't settled, since at 600 K the calculated widths of its phonons are on average 12.7% of their frequencies, and we trust this perturbation theory only up to 8%. The fitted force constants give no imaginary phonon.", "The solution itself came to 0.89 W/(m K), as a mean over directions. That and the figures below may be far off, and count as no values. In our tests, crystals that were too anharmonic mostly came out at 0.4 to 0.9 times their measured conductivities, but CuI at 4 times. The force constants were fitted to the forces in 148 randomly displaced supercells, with Born charges found by perturbation theory with r²SCAN.", "By direction, the solution came to 1.12 W/(m K) in the plane of a and b, and 0.42 along c. The lowest isn't settled, since much of it is tunnelling between modes, which this method overestimates across weakly bound layers or chains.", "The heat capacity is 1.56 MJ/(m³ K). In displacements as large as classical thermal motion's, the cubic forces are 25% of the harmonic ones. The strongest bonds set that figure, which says little of a loosely held atom. Over all the modes, most of which carry little heat, the phonons' widths are on average 12.7% of their frequencies. Four-phonon collisions make 37% of the scattering of those that carry the heat.", "Half of the heat is carried by phonons below 26 cm⁻¹, and nine tenths below 85, in a spectrum that reaches 447 and whose widest gap runs from 290 to 418. Half is carried by free paths of over 9.2 nm, in modes that hold 1.6% of the heat capacity. Half is carried by phonons that are faster than 2.0 km/s, and half by those that live longer than 5.2 ps. These medians follow whichever modes still carry the heat, so more scattering can raise them.", "By frequency, in steps of 10 cm⁻¹ from zero, the shares of the heat are 6, 15, 36, 12, 3, 5, 6, 4, 6 and 4%, with 5% above 100. By branch, counted from the lowest at each wavevector, the first 6 carry 18, 30, 21, 1, 11 and 10%, and the other 15 together 8%.", "These are the 8 modes with the largest shares of the heat on this mesh of 1,573 wavevectors, each with its number of equivalent wavevectors, its frequency, speed and lifetime, and their joint share: branch 3 at q = (1/11, 0, 1/13), ×8, 20 cm⁻¹, 3.4 km/s, 16 ps, 4.8%; branch 3 at q = (1/11, 0, 0), ×4, 20 cm⁻¹, 3.6 km/s, 17 ps, 3.5%; branch 3 at q = (1/11, 1/11, 1/13), ×8, 23 cm⁻¹, 2.8 km/s, 17 ps, 2.9%; branch 2 at q = (2/11, 1/11, 1/13), ×16, 22 cm⁻¹, 2.7 km/s, 10 ps, 2.8%; branch 3 at q = (1/11, 1/11, 0), ×4, 22 cm⁻¹, 2.9 km/s, 20 ps, 2.2%; branch 2 at q = (2/11, 1/11, 0), ×8, 22 cm⁻¹, 2.9 km/s, 12 ps, 1.9%; branch 2 at q = (1/11, 0, 0), ×4, 6 cm⁻¹, 0.99 km/s, 130 ps, 1.9%; branch 2 at q = (3/11, 1/11, 1/13), ×16, 25 cm⁻¹, 2.4 km/s, 6.9 ps, 1.4%. The modes nearest Γ also stand for the longer waves that the mesh misses, so their shares, and those of the lowest frequencies, depend on the mesh. The four-phonon rates are sampled at random, so the lifetime and share of a mode that is scattered mostly that way can be far off.", "It would be 63% higher without four-phonon scattering, the same with one isotope of each element, and 2% lower by relaxation times, which treat every collision as resisting the flow. Tunnelling between modes gives 18% of it, or 0.16 W/(m K), which is left out of the shares of the heat above. Our own correction for the longest sound waves, which phono3py's mesh samples poorly, gives 7% of the conductivity. In grains of 100 nm, whose walls scatter every phonon, it is 0.78 W/(m K), or 88% as much. That includes 0.16 W/(m K) of tunnelling, which was calculated again with the walls' scattering added to the modes' widths. Of the heat in those grains, tunnelling aside, half is carried below 30 cm⁻¹ and nine tenths below 87, and the lowest three branches carry 64%. Tunnelling isn't calculated again for the mean values without four-phonon scattering and with one isotope of each element, but is held at 0.16 W/(m K).", "By the fitted force constants, the lowest optical mode at Γ is 43 cm⁻¹, moving the atoms mostly along c, with 88% of its kinetic energy on Ag and 12% on S; and the lowest mode of the waves that double the cell, at M, is 17 cm⁻¹, moving the atoms mostly perpendicular to c, with 87% of its kinetic energy on Ag and 13% on S. Under 40 cm⁻¹ the fit can be off by tens of cm⁻¹, and can hide a weak instability. A mode can be low because its atoms are heavy, so these shares needn't show which atom is held most loosely.", "At 600 K its phonons are strongly damped. Heat then also shifts their frequencies, which is left out, and can change the value by a third or more.", "A separate calculation of its harmonic spectrum, by frozen waves, found no imaginary mode at its own wavevectors.", "The remaining notes are on the crystal's structure and ground state.", "Another structure of this formula, one built by analogy with a form of Cu₂WS₄, in space group I-42m, lies 21 meV per atom below the crystal."]}, "run_times": {"this_property": ["Drawing of randomly displaced supercells: 1 s on 4 vCPUs (AMD EPYC).", "r²SCAN+rVV10 single point, 74 runs: from 6 s (28 atoms, 9 k-points) to 16 s (35 atoms, 16 k-points) on 16 vCPUs, summing to 12 min.", "r²SCAN+rVV10 single point, 78 runs: from 13 s (21 atoms, 2×2×2 k-mesh) to 24 s (28 atoms, 2×2×2 k-mesh) on 4 vCPUs (AMD EPYC), summing to 24 min.", "r²SCAN DFPT permittivity and Born charges with their ground state (7 atoms, 128 k-points, further k-points of its own for the field's response): 10 s on 16 vCPUs (AMD EPYC).", "phono3py and FourPhonon, phonon Boltzmann transport with three-phonon scattering and randomly sampled four-phonon processes, after a fit of force constants to given forces (7 atoms, 1,573 three-phonon q-points): 3.0 min on 16 vCPUs (AMD EPYC).", "Together these used 5.7 vCPU-hours."]}}